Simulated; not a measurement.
{"step": "CHCHCHCHCCHCHCH* → CHCHCHCHC* + CHCHCH*", "face": "θ-CuAl₂(001)", "about": "Part of a network of reactions for the thermal atomic layer deposition of CuAl2 on itself. The slab was cut from the crystal at rev-vdW-DF2's lattice (a = 6.044, c = 4.870 Å), and is 7.1 Å thick, with its lowest 55% of atoms held and Al outermost. In rev-vdW-DF2 it had the lowest surface energy of 29 endings of 9 low-index faces that aren't polar, each in its smallest cell, at chemical potentials midway between those of the film's equilibria with its two neighbouring solids. In rev-vdW-DF2's tests of this slab with Cl, CO and an adatom, a finer k-mesh than the energies' moved an energy of adsorption by up to 0.07 eV (5.8%), a wider cell (where the site was the same) by 0.02 eV (1.8%), and more held layers by 0.10 eV (8.0%), where the percentages are of those energies' mean size. The film is taken to be this form of the crystal, though it may grow in another, or be amorphous.", "method": "Plane-wave PAW DFT in our DFT code. rev-vdW-DF2 made the structures and vibrations, from starts that learned potentials proposed, and r²SCAN+rVV10, optB88-vdW and RPBE are single points on those structures. optB88-vdW is close kin to rev-vdW-DF2, so their agreement shows little, and RPBE has no dispersion, so it binds large fragments too weakly. A star marks what is adsorbed. Each fragment is alone in its cell on a clean face, where a film that grows is crowded and rough. Energies are electronic, with no zero-point energy unless they say so. The slab is Al64Cu24, with its lowest 48 atoms held, in a cell of 1.46 nm² by 25 Å, with a dipole correction. Its k-mesh is 3×3 for structures and 3×3 for energies, which are extrapolated from a Gaussian smearing of 0.2 eV. Each energy had a search for lower electronic states. rev-vdW-DF2's also tested for a magnet, and the other methods have spin only where it found one. Wavenumbers are with the slab held still, so by the reduced mass the stretch of a bond to one of its atoms is too low, by up to about half where that atom is much the lighter. Reactants and products are each at their lowest found, and apart, from runs that aren't among those timed here. Atoms count as bonded within 1.22 times the sum of their covalent radii plus 0.1 Å, and hollows of different stacking aren't told apart.", "search": "The learned potential PET-MAD began 18 scans and 40 guesses with the bonds half made, and refined the lowest, which it also tried at 24 other places. Another learned potential climbed from 32 copies of the lowest tops. DFT tried 2 of the lowest paths, and a lower one may exist. Moves between sites and conformers are taken to be faster than the step. One calculator jumped between all these structures, which is the likely cause of any warning on its trajectory's energy.", "known_errors": ["Against 15 barriers of small molecules on Ru, Rh, Ir and NiAl, derived from measurements (three are those of functionals that match molecular beams, one of them RPBE), the mean absolute error was 0.41 eV (46% of the mean size) in rev-vdW-DF2, 0.50 (55%) in r²SCAN+rVV10, 0.35 (39%) in optB88-vdW and 0.16 (18%) in RPBE. On average rev-vdW-DF2 put the 7 from the gas 0.56 eV (77%) too low, the 5 splittings on the surface 0.29 eV (31%) too low and the 3 recombinations 0.28 eV (22%) too high. In rev-vdW-DF2, 29 differences between them of over 0.2 eV (0.87 on average) were 58% off, and 86% had the right sign. So rev-vdW-DF2 missed our pass mark (0.2 eV and 25%, with differences under 50% off and 85% right in sign). RPBE met it. Trends between faces are barely tested. No measured case had a halogen, a precursor or a large ligand, or was on Mo or a silicide.", "A random 162 steps were searched again on PET-MAD alone, about three times as hard and from another seed. In rev-vdW-DF2 its top was over 0.1 eV lower (about 14% of a typical barrier) in 24, and that much higher in 11. Only 10 of the lower ones were converged saddles that lead to the products, and those were at most 0.5 eV lower.", "As a test of the program alone, VASP made r²SCAN+rVV10 single points on the same structures for 1099 steps of smaller fragments without spin. Its barriers differed from our DFT code's by a mean 0.004 eV (0.6% of their mean size), and by at most 0.03."], "outcome": "The top is a saddle that was converged on DFT's forces, with a negative curvature along its mode. DFT relaxations from its two sides gave the structures before and after it. Those could stop at 0.05 eV/Å, so either may be a shelf and no true minimum.", "top_above_the_reactants_eV": {"rev-vdW-DF2": 1.16, "r²SCAN+rVV10": 1.46, "optB88-vdW": 0.96, "RPBE": 1.33, "range": "0.50 eV, 41% of their mean size (0.50 eV without RPBE)"}, "reaction_energy_eV": {"rev-vdW-DF2": -0.1, "r²SCAN+rVV10": 0.13, "optB88-vdW": -0.28, "RPBE": -0.11, "range": "0.41 eV, 265% of their mean size (0.41 eV without RPBE)", "signs": "differ"}, "rates": {"about": "By transition-state theory, at kT/h over the highest in free energy of the top and the two sides, with no tunnelling, diffusion or count of equivalent paths. Where two fragments meet, a constant is per site, and is to be multiplied by both coverages. The adsorbate's atoms vibrate harmonically on a rigid slab, with imaginary modes and those under 50 cm⁻¹ raised to that, which understates the entropy of what is loosely bound.", "°C": [200, 300, 400], "forward": {"rev-vdW-DF2_zero_point_change_to_the_top_eV": -0.07, "rev-vdW-DF2_prefactor_over_the_top_at_300_°C_per_s": "3.4e+12", "log10_rate_constant_per_s": {"rev-vdW-DF2": [0.9, 2.9, 4.4], "r²SCAN+rVV10": [-2.3, 0.4, 2.2], "optB88-vdW": [3.1, 4.8, 6.0], "RPBE": [-0.9, 1.5, 3.2], "range": [5.4, 4.4, 3.8], "range_without_RPBE": [5.4, 4.4, 3.8]}}, "backward": {"rev-vdW-DF2_zero_point_change_to_the_top_eV": -0.01, "rev-vdW-DF2_prefactor_over_the_top_at_300_°C_per_s": "7.3e+12", "log10_rate_constant_per_s": {"rev-vdW-DF2": [-0.6, 1.8, 3.5], "r²SCAN+rVV10": [-1.2, 1.3, 3.0], "optB88-vdW": [-0.3, 2.0, 3.6], "RPBE": [-2.4, 0.3, 2.2], "range": [2.1, 1.7, 1.4], "range_without_RPBE": [0.9, 0.7, 0.6]}}}, "in_rev-vdW-DF2": {"apart": {"CHCHCHCHCCHCHCH*": "C to 2 Al (×2); C to 1 Al (×2)", "CHCHCH*": "C to 2 Al (×2)", "CHCHCHCHC*": "C to 3 Al; C to 1 Al; C to 2 Al"}, "along_the_path": {"before": {"eV_against_the_top_on_the_structures_mesh": -0.93, "parting_C5–C7_Å": 1.54, "bonded": "C to 2 Al (×3); C to 1 Al (×2)"}, "top": {"eV_against_the_top_on_the_structures_mesh": 0.0, "parting_C5–C7_Å": 2.35, "bonded": "C to 2 Al (×3); C to 1 Al (×2)"}, "after": {"eV_against_the_top_on_the_structures_mesh": -0.53, "parting_C5–C7_Å": 3.68, "bonded": "C to 2 Al (×2); C to 1 Al (×2); C to 2 Al and 1 Cu"}}, "at_the_top": {"bonds_to_the_slab_Å": {"C1–Al(s)": [2.0, 2.12], "C5–Al(s)": [1.97], "C7–Al(s)": [1.98, 2.03], "C12–Al(s)": [2.05], "C14–Al(s)": [1.98, 2.0]}, "own_bonds_Å": {"C1–C3": 1.41, "C3–C5": 1.41, "C7–C8": 1.45, "C8–C10": 1.38, "C10–C12": 1.47, "C12–C14": 1.54}, "bader_charge_e": -5.12, "bader_charges_e": {"C1": -1.14, "C3": -0.03, "C5": -0.73, "C7": -1.27, "C8": -0.07, "C10": -0.07, "C12": -0.53, "C14": -1.34}, "work_function_eV": {"clean": 4.06, "with_it": 4.03}, "largest_move_of_a_slab_atom_Å": 1.18, "wavenumbers_cm-1": "289i 117 167 174 210 235 272 309 331 385 399 432 460 494 530 626 639 659 720 740 765 799 859 903 926 932 975 1021 1073 1080 1094 1210 1220 1274 1278 1370 1379 1459 2857 2918 2957 2959 2982 3002 3023", "structure_Å": "C1 0.00 0.00 2.08; H2 0.87 -0.09 2.75; C3 -1.23 0.25 2.72; H4 -1.22 0.40 3.81; C5 -2.44 0.50 2.04; H6 -3.29 0.79 2.67; C7 -1.84 2.64 1.27; C8 -1.77 3.54 2.41; H9 -2.68 3.69 3.01; C10 -0.71 4.36 2.75; H11 -0.91 5.10 3.53; C12 0.60 4.47 2.10; H13 1.26 5.16 2.65; C14 1.31 3.18 1.66; H15 1.89 2.75 2.50; Al(s) 0.00 1.82 0.99; Al(s) 0.34 -0.95 0.35; Al(s) -2.85 -0.26 0.28; Al(s) -3.49 2.82 0.21; Al(s) 0.16 5.38 0.31; Al(s) 2.46 3.04 0.05"}}, "notes_on_the_results": {"doubts": ["The top moves an atom of the slab by 1.18 Å, so it doesn't simply lie on the face as that was cut."]}, "run_times": ["a search for a fragment's poses with the learned potential PET-MAD (103 atoms): 1,114 s on 16 vCPUs (Intel Xeon).", "a search for a step's saddles with the learned potential PET-MAD (103 atoms): 566 s on 16 vCPUs (Intel Xeon).", "rev-vdW-DF2 search for a saddle and its ends in our DFT code, with the learned potential PET-MAD choosing the steps (103 atoms): 1,250 s on 16 vCPUs (Intel Xeon).", "rev-vdW-DF2 relaxation of a slab in our DFT code (88 atoms): 45 s on 16 vCPUs (AMD EPYC).", "rev-vdW-DF2 single point on a slab in our DFT code, with a search for lower electronic states, 3 runs (88 to 103 atoms): 29 to 265 s each on 16 vCPUs (AMD EPYC).", "r²SCAN+rVV10 single point on a slab in our DFT code, with a search for lower electronic states, 2 runs (88 to 103 atoms): 112 to 437 s each on 16 vCPUs (AMD EPYC, Intel Xeon).", "optB88-vdW single point on a slab in our DFT code, with a search for lower electronic states, 2 runs (88 to 103 atoms): 32 to 172 s each on 16 vCPUs (AMD EPYC, Intel Xeon).", "RPBE single point on a slab in our DFT code, with a search for lower electronic states, 2 runs (88 to 103 atoms): 34 to 131 s each on 16 vCPUs (AMD EPYC, Intel Xeon).", "searches for saddles and their ends with a learned potential, and not DFT (103 atoms): 32 s on one shared H100.", "rev-vdW-DF2 force constants of an adsorbate by finite differences in our DFT code, 3 runs (103 atoms): 656 to 1,148 s each on 16 vCPUs (AMD EPYC, Intel Xeon)."]}